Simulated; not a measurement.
{"fragment": "SiFI2", "formula": "SiFI2", "face": "PtSi(011)", "about": "Part of a network of reactions for the thermal atomic layer deposition of PtSi on itself. The slab was cut from the crystal at rev-vdW-DF2's lattice (a = 5.657, b = 3.626, c = 5.967 Å), and is 8.2 Å thick, with its lowest 50% of atoms held and Si outermost. In rev-vdW-DF2 it had the lowest surface energy of 37 endings of 9 low-index faces that aren't polar, each in its smallest cell, at chemical potentials midway between those of the film's equilibria with its two neighbouring solids. In rev-vdW-DF2's tests of this slab with Cl, CO and an adatom, a finer k-mesh than the energies' moved an energy of adsorption by up to 0.02 eV (1.4%), and more held layers by 0.11 eV (9.7%), where the percentages are of those energies' mean size.", "method": "Plane-wave PAW DFT. rev-vdW-DF2 made the structures and vibrations, from starts that learned potentials proposed, and r²SCAN+rVV10, optB88-vdW and RPBE are single points on those structures. optB88-vdW is close kin to rev-vdW-DF2, so their agreement shows little, and RPBE has no dispersion, so it binds large fragments too weakly. A star marks what is adsorbed. Each fragment is alone in its cell on a clean face, where a film that grows is crowded and rough. Energies are electronic, with no zero-point energy unless they say so. The slab is Pt48Si48, with its lowest 48 atoms held, in a cell of 1.58 nm² by 25 Å, with a dipole correction. Its k-mesh is 2×2 shifted for structures and 2×2 shifted for energies, which are extrapolated from a Gaussian smearing of 0.2 eV. Each energy had a search for lower electronic states. rev-vdW-DF2's also tested for a magnet, and the other methods have spin only where it found one. Free molecules and solids were relaxed in rev-vdW-DF2 too, in cells and meshes of their own, and each method has one cutoff for them and the slab. Atoms count as bonded within 1.22 times the sum of their covalent radii plus 0.1 Å, and hollows of different stacking aren't told apart. Wavenumbers are with the slab held still, so by the reduced mass the stretch of a bond to one of its atoms is too low, by up to about half where that atom is much the lighter.", "search": "The learned potential PET-MAD relaxed 112 starts, which were made by docking it at random sites. It then tried 64 changes to the lowest. Another learned potential relaxed 144 more starts. DFT relaxed 5 of the proposed structures.", "known_errors": ["Against 9 binding energies of H, O and small molecules on Ru, Rh and Ir, derived from measurements, the mean absolute error was 0.33 eV (29% of the mean size) in rev-vdW-DF2, 0.49 (43%) in r²SCAN+rVV10, 0.33 (29%) in optB88-vdW and 0.29 (25%) in RPBE. In rev-vdW-DF2, all of them were too strong. RPBE's error is mostly that of NH₃ and two alkanes, which it binds too weakly or not at all. In rev-vdW-DF2, 7 differences between them of over 0.2 eV (0.61 on average) were 25% off, and 100% had the right sign. So rev-vdW-DF2 missed our pass mark (0.2 eV and 25%, with differences under 50% off and 85% right in sign). Trends between faces are barely tested. No measured case had a halogen, a precursor or a large ligand, or was on Mo or a compound.", "A random 75 early fragments were searched again, about three times as hard and from another seed. In rev-vdW-DF2 that found a state over 0.1 eV lower (3% of a mean formation energy) in 6 of them, by at most 0.8 eV. The larger ones among them had had about 50 to 65 starts on PET-MAD, where later ones have 112."], "first_starts_that_became_something_else_on_PET-MAD": {"SiFI* + I*": 16, "SiF* + 2 I*": 10, "SiI* + F* + I*": 2}, "formation_energy_eV": {"reaction": "HF(g) + SiH4(g) + 2 HI(g) → SiFI2* + 3.5 H2(g)", "rev-vdW-DF2": -3.77, "r²SCAN+rVV10": -4.05, "optB88-vdW": -3.92, "RPBE": -2.85, "range": "1.20 eV, 33% of their mean size (0.28 eV without RPBE)", "signs": "agree"}, "in_rev-vdW-DF2": {"bonded": "Si to 1 Si", "bonds_to_the_slab_Å": {"Si2–Si(s)": [2.35]}, "own_bonds_Å": {"F1–Si2": 1.61, "Si2–I3": 2.47, "Si2–I4": 2.47}, "bader_charge_e": -0.15, "bader_charges_e": {"F1": -0.86, "Si2": 1.6, "I3": -0.44, "I4": -0.45}, "work_function_eV": {"clean": 5.07, "with_it": 5.04}, "largest_move_of_a_slab_atom_Å": 0.1, "wavenumbers_cm-1": "10 12 15 51 55 88 146 173 209 380 391 830", "poses_and_their_eV_above_it_on_the_structures_mesh": [["Si to 1 Si", 0.0], ["Si to 1 Si; I to 1 Si", 0.01], ["Si to 1 Si; I to 1 Si", 0.02], ["Si to 1 Pt; I to 1 Si", 0.03]], "structure_Å": "F1 0.00 0.00 2.38; Si2 1.44 -0.68 2.17; I3 1.34 -2.90 3.27; I4 3.08 0.75 3.33; Si(s) 1.97 -0.94 -0.10"}, "run_times": ["a search for a fragment's poses with the learned potential PET-MAD (100 atoms): 565 s on 16 vCPUs (Intel Xeon).", "relaxations with a learned potential, and not DFT (100 atoms): 27 s on one shared H100.", "rev-vdW-DF2 relaxation of a slab, 6 runs (96 to 100 atoms): 43 to 305 s each on 16 vCPUs (AMD EPYC, Intel Xeon).", "rev-vdW-DF2 single point on a slab, with a search for lower electronic states, 3 runs (96 to 100 atoms): 25 to 977 s each on 16 vCPUs (AMD EPYC, Intel Xeon).", "r²SCAN+rVV10 single point on a slab, with a search for lower electronic states, 2 runs (96 to 100 atoms): 137 to 343 s each on 16 vCPUs (AMD EPYC, Intel Xeon).", "optB88-vdW single point on a slab, with a search for lower electronic states, 2 runs (96 to 100 atoms): 42 s each on 16 vCPUs (AMD EPYC).", "RPBE single point on a slab, with a search for lower electronic states, 2 runs (96 to 100 atoms): 25 to 105 s each on 16 vCPUs (AMD EPYC, Intel Xeon).", "rev-vdW-DF2 force constants of an adsorbate by finite differences in the DFT code (100 atoms): 912 s on 16 vCPUs (Intel Xeon)."]}